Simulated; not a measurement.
{"formula": "Na2PtO3", "space_group": "Fddd", "property": "band gap", "method": {"name": "HSE06, without phonons or spin–orbit coupling, but for the values that name the coupling", "program": "dft", "known_error": "We have no test on such crystals, and in our tests on nine compounds of Pd, Pt or Ir without moments, none an oxide, fluoride or chloride, HSE06 missed the measured gap by 0.3 eV on average, either way."}, "notes": ["If this gap lies between the filled and the empty d levels of Pt, excitations within that shell can absorb light far below it.", "HSE06's band edges were sought on its k-mesh, at points where the ground state's bands lie at or near their edges, and where its own levels pointed to a narrower gap. So a place that symmetry doesn't fix is usually taken from those bands, and is only rough.", "The change that spin–orbit coupling makes to the gap is from HSE06 made self-consistent with it.", "Coordinates of k are in the reciprocal axes of the conventional cell."], "values": {"band_gap_eV": 3.28, "gap_type": "indirect", "valence_top_at": "Γ", "conduction_bottom_at": "near k = (0.67, 0, 0)", "least_direct_gap_eV": 3.35, "least_direct_gap_at": "near k = (0.7, 0, 0)", "band_gap_with_spin_orbit_eV": 3.28, "gap_type_with_spin_orbit": "indirect, but nearly direct", "least_direct_gap_with_spin_orbit_eV": 3.3}, "structure": {"origin_choice": 2, "cell": {"a": 6.37, "b": 8.932, "c": 18.749}, "sites": [["Na", "16g", 0.125, 0.125, 0.0455], ["Na", "16g", 0.125, 0.125, 0.3692], ["Pt", "16g", 0.125, 0.125, 0.5414], ["O", "16e", 0.4154, 0.125, 0.125], ["O", "32h", 0.1018, 0.355, 0.7144]], "relaxed_in": "r²SCAN", "starting_structure": "a measured one from the Crystallography Open Database"}, "ground_state": {"method": "r²SCAN", "program": "dft", "energy_above_hull_meV_per_atom": 0, "band_gap_eV": 1.98, "band_gap_with_spin_orbit_eV": 1.95, "magnetic_order": "none"}, "run_times": {"this_property": ["HSE06 single point with band energies, 2 runs (24 atoms): 26 s (15 k-points, bands at 2 k-points) and 47 s (48 k-points, bands at 4 k-points) on 16 vCPUs (AMD EPYC).", "HSE06+SOC single point with band energies (24 atoms, 15 k-points, bands at 2 k-points): 94 s on 32 vCPUs (AMD EPYC).", "Together these used 70 vCPU-minutes."]}}